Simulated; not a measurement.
{"formula": "ZnPaCl6", "space_group": "C2/m", "property": "relaxed structure and formation energy", "method": {"name": "r²SCAN+rVV10", "program": "dft", "known_error": "On compounds of Pa to Cm in our tests, with or without rVV10, it missed over 50 measured formation enthalpies by 0.07 to 0.08 eV per atom and 147 volumes by 2.2% on average. Its competing phases and elements may have used any of our builds. Put on one zero, their energies agreed within 0.13 meV per atom in nine of ten, but about one magnetic run in fifty ended in another state."}, "notes": ["The values with spin–orbit coupling rest on a further run, with no atom moved and the spins started along c. All the others leave it out. With Pa to Cm we haven't tested the coupling's effect on the formation energy against measurement, and it can differ much between functionals and between programs.", "The hull is built from a list of measured and predicted phases of these elements, in the same method. Most of those were relaxed by a learned potential and then loosely by DFT, which in a few left the potential's cell as it was.", "In our tests the cohesive energies of Th to Cm missed by up to 1 eV per atom.", "A label such as Cl1 counts that element's sites, in the structure's order.", "The formation energy is relative to hcp Zn, tetragonal Pa and Cl₂ molecules.", "Our list of phases has no other structure of this formula, so none was compared.", "Few compounds of Pa have been made, so a missing competing phase is likelier than usual.", "A partly filled 5f shell has several states in r²SCAN, and a calculation can end in one that is up to 0.1 eV per atom above the lowest, with another gap and another ranking of the magnetic orders.", "The moments on protactinium are the spins alone, without the orbital moment, which opposes the spin and is usually as large or larger. The real moments on protactinium, and their order, may be quite different, or they may vanish.", "Protactinium has no stable isotope, so this crystal is radioactive.", "With spin–orbit coupling a gap in r²SCAN+rVV10 is usually too narrow, so it needn't be nearer the real one than the gap without.", "r²SCAN+rVV10 can choose the wrong magnetic order, or give one to a crystal that really has none."], "caution": "Some of these results are doubtful; see the notes after them.", "values": {"formation_energy_eV_per_atom": -1.899, "energy_above_hull_meV_per_atom": 71, "cohesive_energy_eV_per_atom": 3.95, "band_gap_eV": 1.09, "gap_is_direct": false, "least_direct_gap_eV": 1.1, "density_g_per_cm3": 4.05, "volume_Å3_per_atom": 26.11, "magnetic_order": "ferromagnetic", "kind_of_order_is_decided_in_this_method": false, "net_moment_μB_per_formula_unit": 1.0, "formation_energy_with_spin_orbit_eV_per_atom": -1.896, "band_gap_with_spin_orbit_eV": 0.94, "dimensions_of_bonding": 2, "is_polar": false, "nearest_neighbours_Å": {"Zn–Cl": 2.45, "Pa–Cl": 2.62}, "neighbours": {"Zn": "6 Cl (4 at 2.45 and 2 at 2.50 Å) [ZnCl₆ octahedron]", "Pa": "6 Cl (2 at 2.62 and 4 at 2.67 Å) [PaCl₆ octahedron, angles 82 to 98°]", "Cl1": "1 Zn at 2.50 Å and 1 Pa at 2.62 Å", "Cl2": "1 Zn at 2.45 Å and 1 Pa at 2.67 Å"}, "shortest_distances_of_other_pairs_Å": {"Zn–Pa": 3.73}, "lowest_mixture_of_other_formulas": [{"formula": "PaCl4", "space_group": "I4_1/a", "share_of_atoms": 0.625, "formation_energy_eV_per_atom": -2.297, "structure_is_by_analogy": true}, {"formula": "ZnCl2", "space_group": "P4_2/nmc", "share_of_atoms": 0.375, "formation_energy_eV_per_atom": -1.424, "structure_is_from": "the Materials Project"}], "energy_above_that_mixture_meV_per_atom": 71}, "structure": {"cell": {"a": 6.351, "b": 10.916, "c": 6.331, "beta": 107.86}, "sites": [["Zn", "2a", 0, 0, 0], ["Pa", "2d", 0, 0.5, 0.5], ["Cl", "4i", 0.2486, 0, 0.7603], ["Cl", "8j", 0.2259, 0.1598, 0.2336]], "relaxed_in": "r²SCAN+rVV10", "before_relaxation": {"source": "a calculated one from the Alexandria database", "space_group": "C2/m", "cell": {"a": 6.445, "b": 12.578, "c": 6.434, "beta": 108.24}, "sites": [["Zn", "2a", 0, 0, 0], ["Pa", "2d", 0, 0.5, 0.5], ["Cl", "4i", 0.2499, 0, 0.752], ["Cl", "8j", 0.2294, 0.1391, 0.2313]]}}, "notes_on_the_results": {"notes": ["DFT reaches this structure both by itself and after a learned potential has taken the relaxation's first steps. No distortion of lower symmetry was looked for, except any that an order of spins or orbitals brings, so the crystal may be unstable against one.", "The lowest orders that were compared lie within 1 meV per magnetic atom of each other, so in this method the crystal would order only below about 10 K, if at all, unless other pairs of spins couple more strongly.", "Through its 6 Cl, Zn shares edges with 2 Pa, and corners with 2 Pa. Through its 6 Cl, Pa shares edges with 2 Zn, and corners with 2 Zn.", "The strongest bonds, judged by their lengths, form layers, and the shortest contact between those is Cl–Cl at 3.64 Å.", "The PaCl₄ in the mixture lies 2 meV per atom below a measured form, which is in space group I4_1/amd (COD 4031206).", "The magnetic order is undecided, since the lowest states are too close to rank with confidence.", "The gap depends on the order: in r²SCAN+rVV10 and on the same k-points, another state, with opposed spins and no net moment, has a gap that is 0.09 eV wider.", "The band gap is indirect, from Γ to a point near k = (0.29, 0, −0.25). Both edges of the gap belong to the majority spin. The least direct gap within one spin lies at a point near k = (0.28, 0, −0.25). r²SCAN puts the filled 5f levels of protactinium too high and the empty ones too low, so the real gap may be much wider than r²SCAN's, as it was by 1.5 to 2 eV in our tests of three dioxides. Here k is in the reciprocal axes of the conventional cell."]}, "run_times": {"relaxation_and_ground_state": ["The learned potential PET-MAD, first guess at the structure, which DFT may not use (8 atoms): 13 s on 4 vCPUs (AMD EPYC).", "r²SCAN+rVV10 single point, 6 runs (8 atoms): from 11 s (36 k-points, spin-polarised) to 19 s (4×4×4 k-mesh, spin-polarised, light settings) on 4 vCPUs (Intel Xeon), summing to 88 s.", "r²SCAN+rVV10 single point, 12 runs (spin-polarised, light settings): from 6 s (8 atoms, 5×5×5 k-mesh) to 14 s (16 atoms, 60 k-points) on 16 vCPUs, summing to 2.2 min.", "r²SCAN+rVV10 relaxation, 6 runs (spin-polarised): from 7 s (8 atoms, 30 k-points, 2 steps) to 32 s (16 atoms, 96 k-points, 2 steps) on 16 vCPUs (Intel Xeon), summing to 94 s.", "r²SCAN+rVV10 single point with band energies, 2 runs (8 atoms, 192 k-points, spin-polarised): 12 s (bands at 17 k-points) and 27 s (bands at 87 k-points) on 16 vCPUs (Intel Xeon).", "r²SCAN+rVV10 single point with band energies (8 atoms, 30 k-points, bands at 17 k-points, spin-polarised): 12 s on 4 vCPUs (Intel Xeon).", "r²SCAN+rVV10+SOC single point with band energies, 2 runs (8 atoms, 30 k-points): 15 s (bands at 17 k-points) and 15 s (with a search for the band edges over many further k-points) on 16 vCPUs (Intel Xeon).", "Together these used 86 vCPU-minutes."]}}